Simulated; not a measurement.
{"formula": "Ir", "space_group": "Fm-3m", "property": "relaxed structure and ground state", "method": {"name": "r²SCAN+D4", "program": "dft", "in_general": "The crystal is relaxed with density functional theory in a plane-wave PAW code, using r²SCAN+D4, with spin. That is r²SCAN, a meta-GGA functional, with the D4 correction for dispersion forces. DFT starts from a learned potential's guess (PET-MAD or PET-OMat) where that lies near the starting structure, and from the starting structure too where the guess goes far. A few collinear magnetic orders are tried wherever a moment survives, and the relaxation keeps the starting symmetry unless such an order lowers it. All this is at 0 K, for perfectly ordered crystals, without zero-point energy, spin–orbit coupling or a Hubbard U. D4 adds an attraction between pairs of atoms, whose strength goes by their elements, their numbers of neighbours and their estimated charges, and a term for triples. For many elements the pairs' strength can change abruptly with the number of neighbours, which put steps of up to 40 meV per atom in the energies of their measured crystals as we scaled the cells. Such steps turned up with Be, Na, Mg, K, Ca, Cr, Mn, Fe, Co, Ni, Rb, Sr, Tc, Ru, Pd, In, Sn, Cs, Ba, Eu, Re, Os, Tl and Pb, though seldom with some of them. Smaller ones, of up to about 7 meV per atom, also turned up with some of the other elements, most often Mo and W."}, "structure": {"cell": {"a": 3.835}, "sites": [["Ir", "4a", 0, 0, 0]], "relaxed_in": "r²SCAN+D4", "starting_structure": "a measured one from the Crystallography Open Database", "before_relaxation": {"space_group": "Fm-3m", "cell": {"a": 3.839}, "sites": [["Ir", "4a", 0, 0, 0]]}}, "values": {"volume_Å3_per_atom": 14.1, "density_g_per_cm3": 22.63, "formation_energy_eV_per_atom": 0.0, "band_gap_eV": 0.0, "magnetic_order": "none"}, "measured": ["Measured at an unlisted temperature: a = 3.839 Å (Wyckoff, Crystal Structures, volume 1, 1963; COD 9008470). The relaxed volume is 0.3% smaller."], "notes_on_the_results": {"notes": ["Relaxed Ir: space group Fm-3m, 1 atom in the primitive cell, 14.10 Å³ per atom, 22.63 g/cm³", "Neighbours: Ir has 12 Ir at 2.71 Å [cuboctahedron].", "Formation energy: 0.000 eV per atom, from fcc Ir (space group Fm-3m).", "Magnetism: no moments. No lower state came from starting with parallel or opposed spins.", "Band gap (r²SCAN+D4): none, so it is a metal. The density of states at the Fermi level, averaged over about 0.1 eV, is 0.86 per eV per atom."]}, "run_times": {"this_calculation": ["r²SCAN+D4 single point, 5 runs: from 1 s (1 atom, 9×9×9 k-mesh, spin-polarised) to 11 s (2 atoms, 2,048 k-points, spin-polarised, light settings) on 4 vCPUs, summing to 24 s.", "r²SCAN+D4 relaxation, 2 runs (1 atom): 9 s (18×18×18 k-mesh, 5 steps) and 13 s (24×24×24 k-mesh, 4 steps) on 4 vCPUs (Intel Xeon).", "r²SCAN+D4 single point with band energies (1 atom, 15×15×15 k-mesh, bands at 413 k-points): 2 s on 4 vCPUs (AMD EPYC).", "Together these used 3.2 vCPU-minutes."]}}